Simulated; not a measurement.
{"formula": "K2SrCdSb2", "space_group": "Pmc2_1", "property": "band gap under pressure", "method": {"name": "r²SCAN+rVV10, from cells of slightly less and more volume with the shape and atoms relaxed, at 0 K", "program": "dft", "known_error": "In our tests of r²SCAN on nine mostly stiff crystals without moments, the gap's dE/d ln V was on average 1.0 eV from the measured one and its dE/dP 7 meV per GPa, though a soft crystal's error per GPa can be many times that."}, "notes": ["The slopes leave out spin–orbit coupling, which can change them.", "The remaining notes are on the crystal's structure and ground state.", "Without spin–orbit coupling, a narrow gap in r²SCAN+rVV10 of a compound of Sb, Te, Hg or Tl can be too wide as well as too narrow.", "With spin–orbit coupling a gap in r²SCAN+rVV10 is usually too narrow, so it needn't be nearer the real one than the gap without."], "structure": {"cell": {"a": 4.938, "b": 9.835, "c": 8.186}, "sites": [["K", "2a", 0, 0.1617, 0], ["K", "2b", 0.5, 0.0768, 0.3144], ["Sr", "2a", 0, 0.4542, 0.3439], ["Cd", "2b", 0.5, 0.3241, 0.6886], ["Sb", "2a", 0, 0.1841, 0.5908], ["Sb", "2b", 0.5, 0.39, 0.0582]], "relaxed_in": "r²SCAN+rVV10", "starting_structure": "a calculated one from the Materials Project"}, "values": {"gap_slope_with_pressure_meV_per_GPa": 37.9, "gap_slope_with_log_volume_eV": -1.02, "least_direct_gap_slope_with_log_volume_eV": -1.02, "hydrostatic_bulk_modulus_GPa": 27.0}, "ground_state": {"method": "r²SCAN+rVV10", "program": "dft", "energy_above_hull_meV_per_atom": 0, "band_gap_eV": 0.71, "band_gap_with_spin_orbit_eV": 0.55, "magnetic_order": "none"}, "notes_on_the_results": {"notes": ["With 2% less and more volume (steps of 0.02 in ln V), and the shape and atoms relaxed, the pressure changes by +0.57 and −0.51 GPa, which is a bulk modulus of 27.0 GPa. Each 1% of volume changes a by 0.22%, b by 0.34% and c by 0.43%.", "The r²SCAN+rVV10 gap changes by +18 meV when squeezed and by −23 meV when stretched, so dE/d ln V is −1.02 eV and dE/dP is 37.9 meV per GPa.", "The gap stays direct, so the least direct gap has nearly the same slope."]}, "run_times": {"this_property": ["r²SCAN+rVV10 relaxation in a fixed cell, 6 runs (12 atoms, 108 k-points): from 35 s (3 steps) to 2.3 min (6 steps) on 16 vCPUs, summing to 6.2 min.", "r²SCAN+rVV10 single point with band energies, 3 runs (12 atoms, 60 k-points, bands at 52 k-points): 15 to 16 s each on 16 vCPUs (AMD EPYC), summing to 47 s.", "Together these used 1.9 vCPU-hours."]}}